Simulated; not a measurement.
{"formula": "TlAg5F6", "space_group": "C2/m", "property": "refractive index and optical absorption", "method": {"name": "r²SCAN by independent particles, moved to HSE06's gap, without excitons, local fields, phonons or spin–orbit coupling", "program": "dft", "known_error": "In our tests on 54 crystals with direct gaps over 1.2 eV, it missed the refractive index measured below the gap by 3% on average, while Abbe numbers were about a quarter too high, and absorption near the edge was often only half the measured."}, "notes": ["If p, d or f levels of Tl form a band edge, spin–orbit coupling mixes them, which can brighten a weak or forbidden transition, though not one that parity forbids, and can shrink the spread between polarisations.", "The onsets share the error of HSE06's gap. In our tests on 80 compounds of Cu or Ag, HSE06 missed the measured gap by 0.35 eV on average, and was usually too narrow.", "In our tests on five halides of Tl or Pb, HSE06's gap with the coupling was 0.4 to 1.0 eV narrower than the measured one.", "Coordinates of k are in the reciprocal axes of the conventional cell.", "The remaining notes are on the crystal's structure and ground state.", "r²SCAN puts Cu's and Ag's filled d levels too high, so such a compound's gap is typically 1 to 2 eV too narrow, and can close."], "caution": "Some of these results are doubtful; see the notes after them.", "structure": {"cell": {"a": 5.911, "b": 10.047, "c": 6.485, "beta": 107.58}, "sites": [["Tl", "2a", 0, 0, 0], ["Ag", "2d", 0, 0.5, 0.5], ["Ag", "4g", 0, 0.3164, 0], ["Ag", "4h", 0, 0.1438, 0.5], ["F", "4i", 0.2957, 0, 0.7707], ["F", "8j", 0.2302, 0.3186, 0.7255]], "relaxed_in": "r²SCAN", "starting_structure": "a calculated one from the Alexandria database"}, "values": {"refractive_index_at_long_wavelengths": 2.01, "electronic_permittivity": 4.03, "refractive_index_at_589_nm": 2.1, "refractive_index_at_589_nm_by_polarisation": {"nearly perpendicular to the bc plane": 2.07, "at 3° from c": 2.11, "along b": 2.12}, "birefringence_at_long_wavelengths": 0.043, "birefringence_at_589_nm": 0.054, "abbe_number": null, "onset_of_direct_absorption_at_1_per_μm_eV": 3.24, "onset_above_band_gap_eV": 0.72, "onset_of_direct_absorption_at_10_per_μm_eV": 3.63, "direct_absorption_at_589_nm_per_μm": 0, "efficiency_of_an_ideal_solar_cell_0.5_μm_thick_by_direct_absorption_percent": 2.3}, "ground_state": {"method": "r²SCAN", "program": "dft", "energy_above_hull_meV_per_atom": 33, "magnetic_order": "none"}, "notes_on_the_results": {"notes": ["Every transition is moved up by 1.29 eV, which makes the least direct gap 2.93 eV, as in HSE06. The band gap in HSE06 is 2.52 eV, and without phonons nothing is absorbed between the two.", "The transition across r²SCAN's least direct gap, at the zone-boundary point k = (0, 0, 0.5), is forbidden or nearly so: its Kane energy 2|p|²/m is under 0.01 eV. The first transition at that point whose mean Kane energy is 1 eV or more lies 1.54 eV higher.", "Direct absorption that is under 1 per μm, but can still matter in a thick piece, begins at the least direct gap of 2.93 eV.", "Some polarisation reaches 1 per μm at 3.18 eV, and at 3.42 eV all of them do, a spread of 0.24 eV. The first polarisation lies along b and the last nearly perpendicular to the bc plane, 90° apart.", "Up to 10 eV, the mean ε₂, smoothed by 0.1 eV, has peaks of 3.6 at 4.0 eV, 3.4 at 4.9 eV, 3.2 at 5.7 eV and 2.8 at 7.1 eV.", "The mean index rises by 0.0841 from 656 to 486 nm, for an Abbe number of 13.1, which doesn't count, since with phonons the crystal would absorb some of that light across its indirect gap.", "Sunlight (AM1.5G) offers 5.9 mA/cm² above the band gap of 2.52 eV, of which a film 500 nm thick on a mirror, with no reflection at its front, absorbs 1.2 by direct transitions. With only the radiative loss of a perfect absorber with that gap, a film's efficiency would be 2.3%. With so indirect a gap a real film also absorbs with a phonon's help, as silicon does, and could be far more efficient.", "Spin–orbit coupling, which is left out, narrows the least direct gap by 0.08 eV, and may move the onsets by as much."]}, "run_times": {"this_property": ["HSE06 single point with band energies (12 atoms, 100 k-points, bands at 6 k-points): 25 s on 16 vCPUs (Intel Xeon).", "r²SCAN single point with independent-particle optics (12 atoms, 100 k-points, 114 bands, k·p interpolation between the k-points): 76 s on 4 vCPUs (Intel Xeon).", "r²SCAN single point with independent-particle optics (12 atoms, 100 k-points, 1 k-point for the optics, 19 empty bands): 25 s on 4 vCPUs (Intel Xeon).", "Together these used 13 vCPU-minutes."]}}